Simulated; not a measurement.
{"formula": "La3YFe4O12", "space_group": "Pm", "property": "Bader charges", "method": {"name": "r²SCAN+U (U = 2.5 eV on Fe), with Bader's analysis of the density", "program": "our DFT code", "known_error": "In our tests on over 100 crystals, our DFT code's and VASP's mean charges of an element differed by 0.01 e in the median, and by about 0.3 e at most, in perchlorates, where our DFT code's match a calculation with all the electrons."}, "notes": ["A Bader charge is not an oxidation state: in a salt it's usually smaller, and in an alloy it also counts how the atoms share the space.", "Our own script averages the atoms' charges, and gives any maximum of the density on a bond between two like atoms of a non-metal or metalloid to those atoms.", "The remaining notes are on the crystal's structure and ground state.", "In our tests on oxides, the gap in r²SCAN with a U missed measured ones by 0.5 eV on average, and was about as often too wide as too narrow.", "r²SCAN+U can choose the wrong magnetic order, or give one to a crystal that really has none."], "values": {"mean_charges_e": {"La": 2.15, "Y": 2.25, "Fe": 1.88, "O": -1.35}, "mean_basin_volumes_Å3": {"La": 17.3, "Y": 12.6, "Fe": 7.3, "O": 12.2}}, "structure": {"cell": {"a": 5.491, "b": 7.82, "c": 5.6, "beta": 90.28}, "sites": [["La", "1a", 0, 0, 0], ["La", "1a", 0.482, 0, 0.4927], ["La", "1b", 0.5008, 0.5, 0.5758], ["Y", "1b", 0.9776, 0.5, 0.0934], ["Fe", "2c", 0.4905, 0.2543, 0.0345], ["Fe", "2c", 0.9941, 0.2531, 0.539], ["O", "1a", 0.5683, 0, 0.0482], ["O", "1a", 0.9138, 0, 0.5571], ["O", "1b", 0.0713, 0.5, 0.497], ["O", "1b", 0.3842, 0.5, 0.0163], ["O", "2c", 0.2043, 0.2092, 0.2464], ["O", "2c", 0.2879, 0.21, 0.741], ["O", "2c", 0.7092, 0.2965, 0.3187], ["O", "2c", 0.7917, 0.305, 0.8344]], "relaxed_in": "r²SCAN+U (U = 2.5 eV on Fe)", "starting_structure": "a guess, made by putting other elements into another crystal's structure, and relaxing or resizing it with learned potentials"}, "ground_state": {"method": "r²SCAN+U", "program": "our DFT code", "energy_above_hull_meV_per_atom": 12, "magnetic_order": "antiferromagnetic"}, "run_times": {"this_property": ["Our DFT code, r²SCAN+U single point with Bader charges (20 atoms, 150 k-points, spin-polarised): 1.7 min on 16 vCPUs (AMD EPYC)."]}}